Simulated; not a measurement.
{"material": "amorphous Ga₂Hf₂O₇ on Si₃Ge", "family": "amorphous insulators on silicon, germanium and other cubic channels", "design": {"channel": "Si3Ge", "host": "Hf", "guest": "Ga", "share": 0.5, "nitrogen": 0}, "what": "one periodic stack of amorphous Ga₂Hf₂O₇ and Si₃Ge(001), with two interfaces", "formula": "Ga22Hf22Ge24O93Si64", "method": "A stack is periodic, with two abrupt interfaces on Si₃Ge(001), and has no native oxide, interlayer, hydrogen or fixed charge. The insulator has just enough extra anions to take the electrons of the faces' cut bonds. The channel is an unstrained, ordered cell of eight atoms, and not a random alloy. The insulator was melted and quenched between the faces by the learned potential PET-MAD, with every mass set to 25 u, under restraints that keep the channel whole, its back bonds free of anions, the anions apart and the film unpolarised. Then r²SCAN relaxed it for up to about eight steps at one k-point, with the channel's inner planes held, and lined up the two sides by the potentials at their atoms. The insulator's edges are medians over 6 cells of the glass alone, which PET-MAD quenched and r²SCAN relaxed. They are from PBE0 with 1/ε∞ of exact exchange, in one snapshot of PET-MAD's zero-point and 300 K vibrations. The channel's edges are HSE06's at r²SCAN's lattice, with the valence edge raised as spin–orbit coupling raises r²SCAN's. The code is our DFT code, but for the channel's lattice and spin–orbit shift and the glass's ε∞, which are VASP's.", "check_against_measurements": {"summary": "This method failed its check, against internal photoemission from one group on 12 channels and photoemission from seven groups on silicon. Between channels, a change in the insulator's conduction edge over the channel's valence edge was 0.68 eV off (root mean square), where 0.5 was allowed and predicting no change gives 0.70. A change of insulator was 0.69 eV off for electrons, against 0.64, and 0.87 for holes, against 0.92. Without silica, both were about twice as far off as predicting no change. Against internal photoemission, the conduction edges of insulators other than silica lay 0.5 eV too low on silicon, on average, and 0.5 eV too high on germanium. Barriers for holes were 0.7 eV too high on average, and Al₂O₃'s and HfO₂'s on silicon 0.9 to 2.3 eV too high. Nine of the alloy channels weren't compared, SiGe among them. The channel's gap, which the barrier for electrons subtracts, is unchecked, as are the density, the permittivity and the bonds.", "properties": {}}, "caveats": ["The potential feels no long-range field, and it sets where the ions near the interface end up, and so the interface's dipole. Melting eight pairs again in r²SCAN moved their mean barriers by up to 0.7 eV, and the standard errors leave that out.", "A stack has a gap if r²SCAN gives it over 0.3 eV at its one k-point. The others are averaged in, and the mean is unsound if they are the majority.", "By our own rule, a cell is partly crystallised if its cations' strongest Bragg peak is over half a perfect crystal's. Glassy ones have 0.15 to 0.4 of it, and some lie between.", "The hybrid's gaps of these glasses can miss those of real films by about 2 eV either way. Silica's is 9.9 eV against a measured 8.9 (Afanas'ev and Stesmans, 2000)."], "against_photoemission": "This very pair wasn't compared. In the check's Al₂Hf₂O₇ on Si, the insulator's conduction edge over the channel's valence edge is 0.76 eV below one group's measured value, and the barrier for holes is 1.77 eV above one group's measured value. In the check's HfO₂ on Si, the insulator's conduction edge over the channel's valence edge is 0.65 eV below the median of 3 series of measurements (whose values span 0.1 eV), and the barrier for holes is 1.12 eV above the median of 6 series of measurements (whose values span 0.6 eV). In the check's Hf₀.₇Si₀.₃O₂ on Si, the insulator's conduction edge over the channel's valence edge is 0.37 eV below the median of 2 series of measurements (whose values span 0.5 eV), and the barrier for holes is 1.20 eV above the median of 2 series of measurements (whose values span 0.6 eV). In the check's Hf₀.₉Si₀.₁O₂ on Si, the insulator's conduction edge over the channel's valence edge is 0.25 eV below one group's measured value, and the barrier for holes is 0.63 eV above one group's measured value. This design may miss by another amount.", "this_stack": {"electron_barrier_ev": 0.788, "hole_barrier_ev": 3.894, "r2scan_gap_at_one_k_point_ev": 0.999}, "mean_of_all_stacks": {"electron_barrier_ev": 1.142, "hole_barrier_ev": 3.539, "percent_with_a_gap": 60.0}, "partly_crystallised": false, "strongest_bragg_peak_of_the_cations": 0.214, "mean_atom_of_the_channel_faces": {"bonds_to_insulator_anions": 2.062, "bonds_to_insulator_cations": 0.062, "bonds_along_the_face": 0.0, "share_with_under_four_bonds": 0.0}, "largest_force_left_ev_angstrom": 0.049, "quench_ps": 14.7, "structure_from_learned_potential": {"lattice_angstrom": [[10.99, 0.0, 0.0], [0.0, 10.99, 0.0], [0.0, 0.0, 30.71]], "sites_fractional": [["Si", 0.0351, 0.0213, 0.4491], ["Si", 0.239, 0.2243, 0.446], ["Si", 0.9825, 0.4715, 0.4547], ["Si", 0.2806, 0.7607, 0.4493], ["Si", 0.4771, 0.971, 0.4509], ["Si", 0.7724, 0.272, 0.4499], ["Si", 0.5344, 0.5123, 0.4541], ["Si", 0.7398, 0.7192, 0.4544], ["Ge", 0.1239, 0.3703, 0.4059], ["Si", 0.3819, 0.1183, 0.4033], ["Ge", 0.1308, 0.8679, 0.4053], ["Si", 0.3892, 0.6203, 0.4066], ["Ge", 0.6296, 0.3733, 0.4042], ["Si", 0.8829, 0.1265, 0.4069], ["Ge", 0.6289, 0.8652, 0.4087], ["Si", 0.8825, 0.6201, 0.4077], ["Si", 0.9992, 0.2493, 0.3585], ["Ge", 0.2516, 0.9989, 0.3577], ["Si", 0.9996, 0.7475, 0.3604], ["Ge", 0.253, 0.5013, 0.3608], ["Si", 0.5011, 0.2493, 0.3592], ["Ge", 0.7517, 0.0003, 0.3617], ["Si", 0.5031, 0.7483, 0.3593], ["Ge", 0.7541, 0.5035, 0.3587], ["Si", 0.1236, 0.1264, 0.3131], ["Si", 0.3764, 0.3736, 0.3131], ["Si", 0.1236, 0.6264, 0.3131], ["Si", 0.3764, 0.8736, 0.3131], ["Si", 0.6236, 0.1264, 0.3131], ["Si", 0.8764, 0.3736, 0.3131], ["Si", 0.6236, 0.6264, 0.3131], ["Si", 0.8764, 0.8736, 0.3131], ["Si", 0.9986, 0.0014, 0.2694], ["Si", 0.2514, 0.2486, 0.2694], ["Si", 0.9986, 0.5014, 0.2694], ["Si", 0.2514, 0.7486, 0.2694], ["Si", 0.4986, 0.0014, 0.2694], ["Si", 0.7514, 0.2486, 0.2694], ["Si", 0.4986, 0.5014, 0.2694], ["Si", 0.7514, 0.7486, 0.2694], ["Ge", 0.1236, 0.3736, 0.2247], ["Si", 0.3764, 0.1264, 0.2247], ["Ge", 0.1236, 0.8736, 0.2247], ["Si", 0.3764, 0.6264, 0.2247], ["Ge", 0.6236, 0.3736, 0.2247], ["Si", 0.8764, 0.1264, 0.2247], ["Ge", 0.6236, 0.8736, 0.2247], ["Si", 0.8764, 0.6264, 0.2247], ["Si", 0.9986, 0.2486, 0.1789], ["Ge", 0.2514, 0.0014, 0.1789], ["Si", 0.9986, 0.7486, 0.1789], ["Ge", 0.2514, 0.5014, 0.1789], ["Si", 0.4986, 0.2486, 0.1789], ["Ge", 0.7514, 0.0014, 0.1789], ["Si", 0.4986, 0.7486, 0.1789], ["Ge", 0.7514, 0.5014, 0.1789], ["Si", 0.1236, 0.1264, 0.1342], ["Si", 0.3764, 0.3736, 0.1342], ["Si", 0.1236, 0.6264, 0.1342], ["Si", 0.3764, 0.8736, 0.1342], ["Si", 0.6236, 0.1264, 0.1342], ["Si", 0.8764, 0.3736, 0.1342], ["Si", 0.6236, 0.6264, 0.1342], ["Si", 0.8764, 0.8736, 0.1342], ["Si", 0.9982, 0.0019, 0.0898], ["Si", 0.2476, 0.2509, 0.0891], ["Si", 0.001, 0.5012, 0.0889], ["Si", 0.2428, 0.7577, 0.0909], ["Si", 0.4975, 0.005, 0.0876], ["Si", 0.7512, 0.2476, 0.0911], ["Si", 0.4978, 0.501, 0.0938], ["Si", 0.7511, 0.7501, 0.0906], ["Ge", 0.1145, 0.3679, 0.0419], ["Si", 0.3682, 0.1292, 0.0422], ["Ge", 0.1049, 0.8644, 0.0429], ["Si", 0.3725, 0.6272, 0.0532], ["Ge", 0.6113, 0.3637, 0.0504], ["Si", 0.8768, 0.132, 0.0453], ["Ge", 0.628, 0.8758, 0.0445], ["Si", 0.8804, 0.6316, 0.0454], ["Si", 0.0006, 0.2327, 0.9937], ["Ge", 0.2154, 0.0203, 0.9986], ["Si", 0.9392, 0.7689, 0.9883], ["Ge", 0.2687, 0.4905, 0.0051], ["Si", 0.4738, 0.2756, 0.9999], ["Ge", 0.77, 0.9952, 0.9971], ["Si", 0.5072, 0.7283, 0.0085], ["Ge", 0.725, 0.5094, 0.0089], ["O", 0.4607, 0.5831, 0.7266], ["O", 0.8133, 0.6583, 0.5934], ["Ga", 0.0419, 0.4196, 0.8237], ["O", 0.373, 0.3514, 0.8793], ["Hf", 0.2229, 0.7947, 0.7341], ["Ga", 0.8707, 0.7637, 0.5513], ["O", 0.1401, 0.1215, 0.4619], ["O", 0.2247, 0.5584, 0.9568], ["O", 0.043, 0.7562, 0.5532], ["O", 0.167, 0.9852, 0.5832], ["Ga", 0.7578, 0.434, 0.7064], ["Hf", 0.9733, 0.8116, 0.8254], ["Ga", 0.201, 0.4141, 0.6188], ["O", 0.7355, 0.5484, 0.6634], ["O", 0.6158, 0.8068, 0.8984], ["Hf", 0.8211, 0.17, 0.7156], ["O", 0.8201, 0.7246, 0.9598], ["Hf", 0.1161, 0.6145, 0.9106], ["Hf", 0.9952, 0.6157, 0.7454], ["Ga", 0.4944, 0.483, 0.7763], ["O", 0.4251, 0.3494, 0.7356], ["Hf", 0.4695, 0.0273, 0.8234], ["O", 0.5174, 0.5822, 0.91], ["Ga", 0.2382, 0.8484, 0.6087], ["Ga", 0.0096, 0.9843, 0.7398], ["Ga", 0.7071, 0.9531, 0.8948], ["O", 0.7088, 0.0311, 0.9468], ["Hf", 0.5817, 0.1574, 0.535], ["O", 0.996, 0.9792, 0.8016], ["O", 0.2998, 0.2816, 0.4889], ["O", 0.0751, 0.5212, 0.6013], ["O", 0.6718, 0.2911, 0.7015], ["O", 0.5844, 0.6268, 0.8005], ["Ga", 0.2836, 0.0993, 0.7274], ["O", 0.2747, 0.4587, 0.5607], ["O", 0.3726, 0.8709, 0.4648], ["O", 0.5783, 0.8997, 0.7874], ["O", 0.6937, 0.2281, 0.4916], ["Ga", 0.7853, 0.9821, 0.6179], ["O", 0.4972, 0.2226, 0.815], ["O", 0.3892, 0.9123, 0.8694], ["O", 0.0531, 0.7553, 0.9544], ["O", 0.7045, 0.1624, 0.777], ["Hf", 0.5083, 0.7439, 0.7563], ["O", 0.4203, 0.0782, 0.7614], ["O", 0.1215, 0.2769, 0.8408], ["Hf", 0.5141, 0.3928, 0.9128], ["Hf", 0.9925, 0.143, 0.8343], ["Ga", 0.2997, 0.2963, 0.5464], ["O", 0.9175, 0.9211, 0.9772], ["O", 0.5949, 0.054, 0.7051], ["O", 0.1738, 0.3732, 0.6803], ["O", 0.3357, 0.4783, 0.8005], ["Hf", 0.8458, 0.3862, 0.9044], ["Ga", 0.0416, 0.9363, 0.549], ["O", 0.5272, 0.0266, 0.4962], ["Hf", 0.3122, 0.4802, 0.7074], ["O", 0.1078, 0.1369, 0.9808], ["Hf", 0.4312, 0.7561, 0.9034], ["O", 0.5422, 0.2514, 0.9544], ["O", 0.9207, 0.2826, 0.9535], ["O", 0.803, 0.1275, 0.65], ["Ga", 0.5771, 0.4666, 0.5544], ["O", 0.8346, 0.9894, 0.7343], ["O", 0.6385, 0.9024, 0.627], ["O", 0.2348, 0.6895, 0.4923], ["O", 0.0131, 0.1218, 0.7037], ["O", 0.8865, 0.9224, 0.5744], ["Hf", 0.9036, 0.5241, 0.6246], ["O", 0.3421, 0.5033, 0.6442], ["O", 0.8419, 0.8375, 0.6538], ["O", 0.6364, 0.616, 0.4667], ["O", 0.7936, 0.7619, 0.5006], ["O", 0.9511, 0.2137, 0.7759], ["O", 0.5044, 0.4527, 0.5024], ["O", 0.6587, 0.3441, 0.8764], ["O", 0.1581, 0.82, 0.6612], ["O", 0.3069, 0.1131, 0.8469], ["Ga", 0.6791, 0.9408, 0.7396], ["O", 0.6422, 0.7937, 0.7101], ["O", 0.0147, 0.8107, 0.7278], ["Hf", 0.4856, 0.9329, 0.6647], ["O", 0.289, 0.6746, 0.878], ["O", 0.9019, 0.3389, 0.6987], ["O", 0.0651, 0.7758, 0.8772], ["O", 0.8602, 0.8968, 0.8769], ["O", 0.2103, 0.251, 0.5978], ["O", 0.7265, 0.4677, 0.9506], ["O", 0.2808, 0.7017, 0.585], ["Ga", 0.4121, 0.6311, 0.6124], ["O", 0.3473, 0.0953, 0.6715], ["Hf", 0.6922, 0.6513, 0.9236], ["O", 0.6232, 0.0604, 0.8587], ["Hf", 0.751, 0.5353, 0.8095], ["O", 0.991, 0.9692, 0.4953], ["O", 0.8261, 0.5292, 0.7482], ["O", 0.3777, 0.9455, 0.6123], ["Hf", 0.0664, 0.2901, 0.7264], ["O", 0.391, 0.8499, 0.7139], ["O", 0.8761, 0.6823, 0.7987], ["Ga", 0.9959, 0.8986, 0.916], ["O", 0.4919, 0.7397, 0.6483], ["O", 0.8744, 0.3724, 0.4668], ["O", 0.1831, 0.9732, 0.7435], ["O", 0.9699, 0.6172, 0.6791], ["O", 0.193, 0.6139, 0.7214], ["O", 0.9784, 0.5013, 0.9166], ["O", 0.3916, 0.3943, 0.9829], ["Hf", 0.1562, 0.6036, 0.5408], ["Ga", 0.6866, 0.2126, 0.8371], ["Ga", 0.7507, 0.2426, 0.6069], ["Hf", 0.5486, 0.2154, 0.7458], ["O", 0.8812, 0.4155, 0.8361], ["O", 0.3415, 0.7439, 0.7857], ["O", 0.0389, 0.5197, 0.5007], ["O", 0.0623, 0.4499, 0.7649], ["O", 0.6182, 0.3206, 0.5759], ["O", 0.1323, 0.5347, 0.8495], ["O", 0.2186, 0.2306, 0.7592], ["O", 0.7047, 0.1009, 0.5766], ["O", 0.4325, 0.7773, 0.9666], ["O", 0.61, 0.6273, 0.9918], ["Ga", 0.9933, 0.7861, 0.667], ["O", 0.4118, 0.1768, 0.5659], ["O", 0.2773, 0.9785, 0.9473], ["O", 0.8556, 0.3653, 0.6058], ["O", 0.6383, 0.3998, 0.7823], ["O", 0.1147, 0.7194, 0.7914], ["O", 0.7656, 0.5767, 0.874], ["O", 0.5633, 0.5958, 0.5891], ["Ga", 0.2509, 0.013, 0.8909], ["Hf", 0.313, 0.2869, 0.8233], ["Ga", 0.301, 0.1053, 0.6093], ["O", 0.0809, 0.0252, 0.8866], ["Hf", 0.6786, 0.7207, 0.6444], ["Ga", 0.2534, 0.6276, 0.8201], ["O", 0.8463, 0.1975, 0.8654]]}, "structure_after_r2scan": {"lattice_angstrom": [[10.99, 0.0, 0.0], [0.0, 10.99, 0.0], [0.0, 0.0, 30.71]], "sites_fractional": [["Si", 0.0292, 0.0229, 0.4465], ["Si", 0.2354, 0.2233, 0.4447], ["Si", 0.9771, 0.4736, 0.451], ["Si", 0.2755, 0.7611, 0.4477], ["Si", 0.4712, 0.9724, 0.4475], ["Si", 0.7692, 0.2728, 0.4471], ["Si", 0.5282, 0.5141, 0.4502], ["Si", 0.7348, 0.7189, 0.4497], ["Ge", 0.1221, 0.3709, 0.4053], ["Si", 0.3779, 0.1198, 0.402], ["Ge", 0.1253, 0.8673, 0.405], ["Si", 0.3834, 0.6211, 0.4055], ["Ge", 0.6245, 0.3717, 0.4027], ["Si", 0.8797, 0.1275, 0.4054], ["Ge", 0.6257, 0.8681, 0.4073], ["Si", 0.8798, 0.6213, 0.4055], ["Si", 0.9984, 0.2491, 0.3578], ["Ge", 0.2487, 0.9971, 0.3572], ["Si", 0.9984, 0.7471, 0.3589], ["Ge", 0.2512, 0.5005, 0.3597], ["Si", 0.4988, 0.2475, 0.3578], ["Ge", 0.7509, 0.0004, 0.3603], ["Si", 0.5013, 0.7476, 0.3586], ["Ge", 0.7519, 0.5021, 0.3576], ["Si", 0.1236, 0.1264, 0.3131], ["Si", 0.3764, 0.3736, 0.3131], ["Si", 0.1236, 0.6264, 0.3131], ["Si", 0.3764, 0.8736, 0.3131], ["Si", 0.6236, 0.1264, 0.3131], ["Si", 0.8764, 0.3736, 0.3131], ["Si", 0.6236, 0.6264, 0.3131], ["Si", 0.8764, 0.8736, 0.3131], ["Si", 0.9986, 0.0014, 0.2694], ["Si", 0.2514, 0.2486, 0.2694], ["Si", 0.9986, 0.5014, 0.2694], ["Si", 0.2514, 0.7486, 0.2694], ["Si", 0.4986, 0.0014, 0.2694], ["Si", 0.7514, 0.2486, 0.2694], ["Si", 0.4986, 0.5014, 0.2694], ["Si", 0.7514, 0.7486, 0.2694], ["Ge", 0.1236, 0.3736, 0.2247], ["Si", 0.3764, 0.1264, 0.2247], ["Ge", 0.1236, 0.8736, 0.2247], ["Si", 0.3764, 0.6264, 0.2247], ["Ge", 0.6236, 0.3736, 0.2247], ["Si", 0.8764, 0.1264, 0.2247], ["Ge", 0.6236, 0.8736, 0.2247], ["Si", 0.8764, 0.6264, 0.2247], ["Si", 0.9986, 0.2486, 0.1789], ["Ge", 0.2514, 0.0014, 0.1789], ["Si", 0.9986, 0.7486, 0.1789], ["Ge", 0.2514, 0.5014, 0.1789], ["Si", 0.4986, 0.2486, 0.1789], ["Ge", 0.7514, 0.0014, 0.1789], ["Si", 0.4986, 0.7486, 0.1789], ["Ge", 0.7514, 0.5014, 0.1789], ["Si", 0.1236, 0.1264, 0.1342], ["Si", 0.3764, 0.3736, 0.1342], ["Si", 0.1236, 0.6264, 0.1342], ["Si", 0.3764, 0.8736, 0.1342], ["Si", 0.6236, 0.1264, 0.1342], ["Si", 0.8764, 0.3736, 0.1342], ["Si", 0.6236, 0.6264, 0.1342], ["Si", 0.8764, 0.8736, 0.1342], ["Si", 0.9996, 0.0011, 0.0896], ["Si", 0.2477, 0.2514, 0.0885], ["Si", 0.0006, 0.5013, 0.0883], ["Si", 0.2428, 0.7574, 0.0903], ["Si", 0.498, 0.0061, 0.0871], ["Si", 0.7511, 0.2486, 0.0904], ["Si", 0.4984, 0.5001, 0.093], ["Si", 0.7499, 0.7505, 0.0895], ["Ge", 0.1171, 0.3704, 0.0403], ["Si", 0.3703, 0.1322, 0.0405], ["Ge", 0.1069, 0.8664, 0.041], ["Si", 0.3728, 0.6274, 0.0521], ["Ge", 0.613, 0.3645, 0.0479], ["Si", 0.8792, 0.1327, 0.0452], ["Ge", 0.6272, 0.8774, 0.0424], ["Si", 0.8789, 0.6303, 0.0437], ["Si", 0.004, 0.2311, 0.9935], ["Ge", 0.2184, 0.0233, 0.9975], ["Si", 0.9469, 0.7685, 0.9887], ["Ge", 0.2711, 0.493, 0.0031], ["Si", 0.476, 0.2786, 0.9973], ["Ge", 0.7739, 0.998, 0.9965], ["Si", 0.5056, 0.7289, 0.0073], ["Ge", 0.7222, 0.513, 0.0063], ["O", 0.4383, 0.5899, 0.7227], ["O", 0.7928, 0.6493, 0.59], ["Ga", 0.0308, 0.4144, 0.8218], ["O", 0.375, 0.3655, 0.8774], ["Hf", 0.2073, 0.8021, 0.7319], ["Ga", 0.8539, 0.7557, 0.5484], ["O", 0.1357, 0.1209, 0.4598], ["O", 0.2224, 0.5525, 0.9535], ["O", 0.0251, 0.7523, 0.5505], ["O", 0.1452, 0.9834, 0.5796], ["Ga", 0.7306, 0.4317, 0.7103], ["Hf", 0.957, 0.8158, 0.825], ["Ga", 0.1821, 0.4178, 0.6185], ["O", 0.7191, 0.5491, 0.6649], ["O", 0.6104, 0.819, 0.9], ["Hf", 0.7963, 0.1603, 0.7056], ["O", 0.8298, 0.7236, 0.9566], ["Hf", 0.1124, 0.6124, 0.9086], ["Hf", 0.9838, 0.6217, 0.7436], ["Ga", 0.4829, 0.4859, 0.7698], ["O", 0.4168, 0.3536, 0.7298], ["Hf", 0.4648, 0.0351, 0.8218], ["O", 0.5176, 0.5915, 0.9061], ["Ga", 0.2209, 0.8557, 0.6067], ["Ga", 0.9956, 0.9887, 0.7405], ["Ga", 0.7015, 0.964, 0.8953], ["O", 0.7138, 0.0428, 0.9464], ["Hf", 0.5687, 0.1652, 0.5305], ["O", 0.9883, 0.9833, 0.8015], ["O", 0.2968, 0.2782, 0.4884], ["O", 0.055, 0.5192, 0.5987], ["O", 0.6525, 0.2849, 0.6925], ["O", 0.5704, 0.6242, 0.7966], ["Ga", 0.276, 0.108, 0.7272], ["O", 0.2616, 0.4618, 0.5597], ["O", 0.3683, 0.8716, 0.4617], ["O", 0.5659, 0.8999, 0.786], ["O", 0.6902, 0.2289, 0.4889], ["Ga", 0.7655, 0.9759, 0.6118], ["O", 0.4836, 0.2336, 0.8106], ["O", 0.3876, 0.9148, 0.8661], ["O", 0.0589, 0.7549, 0.953], ["O", 0.6948, 0.1744, 0.7749], ["Hf", 0.4903, 0.7451, 0.7543], ["O", 0.4153, 0.0781, 0.7587], ["O", 0.12, 0.2815, 0.8451], ["Hf", 0.5157, 0.4027, 0.9119], ["Hf", 0.9959, 0.14, 0.8392], ["Ga", 0.2866, 0.2997, 0.5457], ["O", 0.9183, 0.9202, 0.9748], ["O", 0.597, 0.0544, 0.7026], ["O", 0.1486, 0.3768, 0.6795], ["O", 0.3233, 0.481, 0.7946], ["Hf", 0.8447, 0.3808, 0.9047], ["Ga", 0.0225, 0.9321, 0.5457], ["O", 0.5173, 0.0325, 0.4929], ["Hf", 0.286, 0.4777, 0.7092], ["O", 0.1086, 0.136, 0.9774], ["Hf", 0.4274, 0.7578, 0.9026], ["O", 0.5419, 0.2552, 0.9507], ["O", 0.9225, 0.2814, 0.953], ["O", 0.7966, 0.1202, 0.6425], ["Ga", 0.5617, 0.4747, 0.5522], ["O", 0.8211, 0.9902, 0.7342], ["O", 0.6201, 0.899, 0.6232], ["O", 0.2283, 0.6937, 0.4915], ["O", 0.9898, 0.1248, 0.7046], ["O", 0.8636, 0.9176, 0.5684], ["Hf", 0.8853, 0.5237, 0.6248], ["O", 0.3188, 0.5052, 0.6451], ["O", 0.825, 0.8327, 0.6491], ["O", 0.6326, 0.6151, 0.4619], ["O", 0.7858, 0.762, 0.4963], ["O", 0.9673, 0.2252, 0.784], ["O", 0.4969, 0.4574, 0.4991], ["O", 0.6544, 0.355, 0.8706], ["O", 0.1419, 0.8252, 0.6591], ["O", 0.3027, 0.1179, 0.8459], ["Ga", 0.6684, 0.9358, 0.7392], ["O", 0.6231, 0.7957, 0.7074], ["O", 0.0013, 0.8175, 0.7252], ["Hf", 0.4747, 0.9349, 0.6637], ["O", 0.2814, 0.6804, 0.8756], ["O", 0.8757, 0.3318, 0.7037], ["O", 0.0463, 0.768, 0.8757], ["O", 0.8544, 0.9094, 0.8759], ["O", 0.1999, 0.2543, 0.5977], ["O", 0.7228, 0.4721, 0.946], ["O", 0.2636, 0.7062, 0.5846], ["Ga", 0.3896, 0.6314, 0.6136], ["O", 0.3476, 0.1084, 0.6718], ["Hf", 0.6951, 0.6627, 0.9216], ["O", 0.6199, 0.0683, 0.8564], ["Hf", 0.7446, 0.5455, 0.8072], ["O", 0.9786, 0.9716, 0.492], ["O", 0.822, 0.5333, 0.7464], ["O", 0.3591, 0.954, 0.6131], ["Hf", 0.0448, 0.2903, 0.7283], ["O", 0.3762, 0.8543, 0.7118], ["O", 0.8583, 0.6958, 0.794], ["Ga", 0.9915, 0.8941, 0.9159], ["O", 0.4736, 0.7435, 0.6466], ["O", 0.8688, 0.3756, 0.4636], ["O", 0.1706, 0.9827, 0.7403], ["O", 0.9575, 0.6207, 0.6771], ["O", 0.1768, 0.6226, 0.7193], ["O", 0.9734, 0.4988, 0.9132], ["O", 0.3962, 0.3996, 0.9797], ["Hf", 0.1442, 0.6067, 0.5388], ["Ga", 0.6892, 0.2168, 0.8351], ["Ga", 0.732, 0.2442, 0.6037], ["Hf", 0.5382, 0.2205, 0.7421], ["O", 0.8695, 0.4243, 0.8348], ["O", 0.3257, 0.7489, 0.7835], ["O", 0.0345, 0.5215, 0.4969], ["O", 0.0549, 0.456, 0.7633], ["O", 0.6085, 0.3282, 0.5714], ["O", 0.1242, 0.5344, 0.8463], ["O", 0.2123, 0.2424, 0.7565], ["O", 0.6831, 0.1024, 0.5736], ["O", 0.4265, 0.7741, 0.9655], ["O", 0.6097, 0.6315, 0.9884], ["Ga", 0.9777, 0.7891, 0.6649], ["O", 0.4026, 0.184, 0.5656], ["O", 0.2824, 0.9802, 0.9461], ["O", 0.8412, 0.3619, 0.6082], ["O", 0.6336, 0.4113, 0.7669], ["O", 0.0991, 0.7277, 0.79], ["O", 0.7605, 0.6093, 0.8677], ["O", 0.5422, 0.5973, 0.5895], ["Ga", 0.2537, 0.0132, 0.8902], ["Hf", 0.3052, 0.2965, 0.8246], ["Ga", 0.3, 0.1184, 0.611], ["O", 0.0831, 0.0172, 0.8861], ["Hf", 0.6587, 0.7154, 0.642], ["Ga", 0.2397, 0.6329, 0.8181], ["O", 0.8446, 0.2015, 0.866]]}, "definitions": "The barrier for holes is the channel's valence edge less the insulator's, and that for electrons is the insulator's conduction edge less the channel's. By our own rule, the glass's valence edge passes over one filled level for every 20 anions, which in oxides usually puts it 0.2 to 0.7 eV under the highest, and with nitrogen can put it further. Its conduction edge passes over up to as many empty levels that are spread over fewer than ten atoms.", "run_times": ["r²SCAN and HSE06 on the channel's crystal in our DFT code (8 atoms): 120 s on 16 vCPUs (Intel Xeon).", "melt, quench and vibrations of the glass with PET-MAD, 6 runs (110 atoms): 1,076 to 1,685 s each on 4 vCPUs (Intel Xeon).", "r²SCAN relaxation of the glass in our DFT code, 6 runs (110 atoms): 216 to 539 s each on 16 vCPUs (AMD EPYC).", "levels of the glass in our DFT code, once with HSE06 and twice with dielectric-dependent PBE0, 6 runs (110 atoms): 463 to 854 s each on 16 vCPUs (AMD EPYC, Intel Xeon).", "melt and quench of the insulator on the channel with PET-MAD, 10 runs (225 atoms): 905 to 1,624 s each on 16 vCPUs (AMD EPYC, Intel Xeon).", "r²SCAN relaxation of the stack in our DFT code, 10 runs (225 atoms): 192 to 429 s each on 16 vCPUs (AMD EPYC, Intel Xeon)."]}